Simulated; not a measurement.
{"formula": "K3YNp2Te6", "space_group": "C2/m", "property": "Bader charges", "method": {"name": "r²SCAN+rVV10, with Bader's analysis of the density", "program": "our DFT code", "known_error": "In our tests on over 100 crystals, our DFT code's and VASP's mean charges of an element differed by 0.01 e in the median, and by about 0.3 e at most, in perchlorates, where our DFT code's match a calculation with all the electrons."}, "notes": ["A Bader charge is not an oxidation state: in a salt it's usually smaller, and in an alloy it also counts how the atoms share the space.", "Our own script averages the atoms' charges, and gives any maximum of the density on a bond between two like atoms of a non-metal or metalloid to those atoms.", "The values leave out spin–orbit coupling.", "The remaining notes are on the crystal's structure and ground state.", "A partly filled 5f shell has several states in r²SCAN, and a calculation can end in one that is up to 0.1 eV per atom above the lowest, with another gap and another ranking of the magnetic orders.", "The ground state's moments on neptunium are the spins alone, without the orbital moments that spin–orbit coupling brings. The real moments on neptunium, and their order, may be quite different, or they may vanish.", "With moments on an open 5f shell, the gap in r²SCAN+rVV10 was typically one to two thirds of HSE06's in our tests, both without spin–orbit coupling, which may narrow them.", "With spin–orbit coupling a gap in r²SCAN+rVV10 is usually too narrow, so it needn't be nearer the real one than the gap without.", "r²SCAN+rVV10 can choose the wrong magnetic order, or give one to a crystal that really has none."], "caution": "The crystal's structure or ground state is in some doubt; see the notes after the results.", "values": {"mean_charges_e": {"K": 0.79, "Y": 1.88, "Np": 1.69, "Te": -1.27}, "mean_basin_volumes_Å3": {"K": 22.3, "Y": 16.8, "Np": 24.0, "Te": 50.5}}, "structure": {"cell": {"a": 7.867, "b": 13.653, "c": 8.512, "beta": 108.05}, "sites": [["K", "2a", 0, 0, 0], ["K", "4g", 0, 0.3314, 0], ["Y", "2d", 0, 0.5, 0.5], ["Np", "4h", 0, 0.1662, 0.5], ["Te", "4i", 0.2445, 0, 0.7157], ["Te", "8j", 0.235, 0.3364, 0.7149]], "relaxed_in": "r²SCAN+rVV10", "starting_structure": "a calculated one from the Alexandria database"}, "ground_state": {"method": "r²SCAN+rVV10", "program": "our DFT code", "energy_above_hull_meV_per_atom": 0, "magnetic_order": "antiferromagnetic"}, "notes_on_the_results": {"notes": ["The remaining notes are on the crystal's structure and ground state.", "In its magnetic order, a distortion strains the crystal by up to 0.2%, which is averaged out in the structure that is given.", "The ground state's band edges weren't searched for again with spin–orbit coupling, so its gap with that may be too wide."]}, "run_times": {"this_property": ["Our DFT code, r²SCAN+rVV10 single point with Bader charges (24 atoms, 72 k-points, spin-polarised): 3.9 min on 16 vCPUs (Intel Xeon)."]}}